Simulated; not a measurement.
{"property": "core-level binding energies and their shifts (XPS)", "surface": "α-cristobalite SiO₂(101) with 4.9 single silanols per nm²", "species": "Hacac (acetylacetone (enol)), adsorbed whole. No atom of it is within bonding distance of the surface. It accepts 2 hydrogen bonds.", "structure_from": "r²SCAN+rVV10 in our DFT code relaxed it, after a search with a learned potential. It's the lowest structure found in which the adsorbate stays whole, and its reactions, which may lead lower, weren't searched for. In that functional it lies at -1.01 eV from the clean slab and the free adsorbate.", "series": ["Core levels after adsorption of the β-diketones on α-cristobalite SiO₂(101) with 4.9 single silanols per nm², changing the end groups", "Core levels after adsorption of Hacac on hydroxylated crystalline oxides, changing the oxide", "Core levels after adsorption of Hacac on hydroxylated SiO₂, changing its form and face", "Core levels after adsorption of Hacac on the metals, nitrides and oxides that meet in selective deposition, changing the surface", "Core levels after adsorption of Hacac on α-cristobalite SiO₂(101), changing how the surface is ended"], "slab": "The slab was cut from the bulk crystal, with two sheets of tetrahedra. Its lowest layers are held at the bulk's places, and their cut bonds are capped with H. Its top was annealed with the learned potential PET-MAD-S 1.6, and r²SCAN+rVV10 then chose among several forms. Here its cell has 66 O, 32 Si, 24 H and 5 C in all, on 1.63 nm², which makes 0.61 of the added species per nm².", "definition": "A binding energy is the energy that takes one electron out of that atom's core shell, with the other electrons relaxed and the nuclei held, as in the main line of an X-ray photoelectron spectrum (XPS). It counts from the clean face's vacuum level, with the substrate's own lines held where they are on the clean face, as spectra are aligned in practice. A measured spectrum counts from the sample's Fermi level, and so lies several eV lower, so it's the distances between the lines here, the substrate's included, that compare with one. A shift is this line less the other, so that a positive one is a higher binding energy. Its initial-state part is the change in the depth of the shell's Kohn–Sham level without a hole, and its final-state part is the rest, which is negative where the hole is better screened. Satellites, multiplets and vibrations are left out.", "method": "Plane-wave PAW DFT in VASP 6.6.1, in r²SCAN, HSE06 and PBEsol, all on that one structure, with a cutoff of 450 eV, real-space projectors, Gaussian smearing of 0.05 eV, the Γ point, and the Coulomb kernel cut off across the vacuum. The PAW files are O, Si_GW, H and C. Each energy is the difference of two self-consistent total energies, with and without the hole (ΔSCF). The hole is spherical and has no spin, and the rest of the core is frozen. The runs have no spin. The electron leaves the slab. Our own classical correction turns the thin slab, with a hole in every cell, into a thick solid with one hole. It treats the hole as a charge in a layered dielectric (after Komsa and Pasquarello, Phys. Rev. Lett. 110, 095505, 2013), whose permittivity is the slab's own answer to a field in r²SCAN. With a hole the bands' fillings are held, with few or no empty bands, so VASP's warnings of too few bands and of their order are expected. The energy is minimised until a step gains under 3 meV, or for at most 16 steps (twice, if those still gain over 30), in PBEsol from the ground state's orbitals, and then in each other functional from the last one's. That aims at the state which grows out of the ground state, though where the hole pulls an empty level down, electrons can drift into it. Charges are Bader's, from critic2, and count the hole's own. They're only a rough guide to a shift, since a hole makes its atom's basin swell, and the border between two atoms of one element moves easily. So a species' gain of Bader electrons overstates what the hole draws from the slab, most of all where its atom is bonded to the surface. A bond here is a distance within about 0.4 Å of the sum of two covalent radii.", "scale": "The calculation gives only differences, so each functional is made to match one measured line of each element, which no shift depends on: O 1s at 539.9 eV in H2O gas (as given by Ozaki et al., 2016); C 1s at 290.84 eV in CH4 gas (as given by Wang and Chong, 2025); Si 2p3/2 at 107.1 eV in SiH4 gas (our estimate from the 107.3 eV that Ozaki et al., 2016 give for Si 2p, which we take for the doublet's centre).", "known_errors": "Our lab check was on OH, water and small molecules on oxides, half of them on TiO₂. r²SCAN missed 14 measured shifts between two lines of one element in one sample by 0.30 eV on average, or 11% of their mean size (HSE06 by 0.31 eV and PBEsol by 0.29 eV), and by 1.1 at most, and had the right sign in 14 of the 14 of 0.2 eV or more. It missed 4 distances between lines of unlike elements by 0.34 eV on average, or 0.16% (HSE06 by 0.26 eV and PBEsol by 0.53 eV), and by 0.5 at most. That met our own marks. It had no case like this one, with such a species on this sort of substrate, so these values' errors may be larger. On the molecules by which we chose the PAW files, r²SCAN's shifts differed on average from those of all-electron PySCF, whose whole core relaxes, by 0.03 eV for O (2%; 8 molecules; 0.05 eV in the final-state part alone), 0.05 eV for C (1%; 10 molecules; 0.03 eV in the final-state part alone) and 0.18 eV for Si (7%; 6 molecules; 0.11 eV in the final-state part alone). In tests on a few insulators and semiconductors, a line moved by 0.03 eV on average and 0.16 at most with the holes twice as far apart, at the same coverage (21 holes, in PBEsol); by 0.03 eV on average and 0.10 at most with a thicker slab (9 holes, in PBEsol); by 0.01 eV on average and 0.08 at most with a finer k-mesh (15 holes, in PBEsol); by 0.03 eV on average and 0.13 at most with a cutoff of 600 eV and exact projectors (9 holes, in r²SCAN). Between our thin slabs of one compound, the distance of the substrate's own lines from each other varies by up to about 0.4 eV (0.7 in SrTiO₃). No shift of a surface species from a free molecule was checked against measurements, and such a one also has the error of the face's vacuum level. The lines are for this coverage, and include the field of the species in the other cells. In three PBEsol tests outside metals, a quarter of the coverage moved a line by 0.14 to 0.37 eV, or 14 to 27% of the species' change to the vacuum level. A line also depends on its structure: bonds 0.02 Å shorter moved one molecule's Hf 4f by 0.22 eV.", "substrate": {"about": "Its own lines are of a hole on one atom near the clean slab's middle, which is only 4 Å under its outermost atoms, moved by their initial-state shifts to the mean of that element's atoms there.", "binding_energy_eV": {"Si 2p3/2": {"r²SCAN": 108.64, "HSE06": 108.69, "PBEsol": 108.4}, "O 1s": {"r²SCAN": 537.97, "HSE06": 537.95, "PBEsol": 537.94}}, "electronic_permittivity_in_the_slab's_middle_in_r²SCAN": 2.2, "change_of_the_vacuum_level_from_the_clean_face's_in_r²SCAN_eV": -0.43}, "lines": [{"line": "O 1s", "atom": "O1", "which_is": "O in Hacac (which has no bond to the surface), bonded to C", "atoms_like_it_with_itself": 1, "bond_lengths_ang": {"C": [1.27]}, "hydrogen_bonds": ["accepted from O, 1.70 Å from the H", "accepted from O, 1.49 Å from the H"], "height_over_the_clean_face's_outermost_heavy_atom_ang": 1.4, "binding_energy_eV": {"r²SCAN": 537.83, "HSE06": 537.79, "PBEsol": 537.91}, "shifts": [{"from": "the substrate's own line", "eV": {"r²SCAN": -0.14, "HSE06": -0.16, "PBEsol": -0.03}, "initial-state_part_in_r²SCAN_eV": 0.35, "final-state_part_in_r²SCAN_eV": -0.49}, {"from": "free Hacac's O bonded to C", "eV": {"r²SCAN": 0.62, "HSE06": 0.61, "PBEsol": 0.58}, "initial-state_part_in_r²SCAN_eV": 1.35, "final-state_part_in_r²SCAN_eV": -0.73}], "in_r²SCAN": {"bader_charge_without_and_with_the_hole_e": [-1.2, -0.71], "species'_gain_of_bader_electrons_with_the_hole": 0.08, "correction_for_the_hole's_images_already_included_eV": 2.21}}, {"line": "C 1s", "atom": "C2", "which_is": "C in Hacac (which has no bond to the surface), bonded to O and 2 C", "atoms_like_it_with_itself": 2, "bond_lengths_ang": {"O": [1.27], "C": [1.42, 1.49]}, "height_over_the_clean_face's_outermost_heavy_atom_ang": 1.5, "binding_energy_eV": {"r²SCAN": 293.19, "HSE06": 293.41, "PBEsol": 293.11}, "shifts": [{"from": "free Hacac's C bonded to O and 2 C (the mean of 2 such atoms, at 292.87 eV in r²SCAN)", "eV": {"r²SCAN": 0.32, "HSE06": 0.36, "PBEsol": 0.26}, "initial-state_part_in_r²SCAN_eV": 1.04, "final-state_part_in_r²SCAN_eV": -0.72}], "in_r²SCAN": {"bader_charge_without_and_with_the_hole_e": [0.78, -0.32], "species'_gain_of_bader_electrons_with_the_hole": 0.08, "correction_for_the_hole's_images_already_included_eV": 2.21}}, {"line": "O 1s", "atom": "O3", "which_is": "O in Hacac (which has no bond to the surface), bonded to H and C", "atoms_like_it_with_itself": 1, "bond_lengths_ang": {"H": [1.03], "C": [1.33]}, "hydrogen_bonds": ["accepted from O, 1.80 Å from the H", "donated to O, 1.49 Å from the H"], "height_over_the_clean_face's_outermost_heavy_atom_ang": 1.7, "binding_energy_eV": {"r²SCAN": 539.23, "HSE06": 539.2, "PBEsol": 539.23}, "shifts": [{"from": "the substrate's own line", "eV": {"r²SCAN": 1.26, "HSE06": 1.25, "PBEsol": 1.29}, "initial-state_part_in_r²SCAN_eV": 1.32, "final-state_part_in_r²SCAN_eV": -0.06}, {"from": "free Hacac's O bonded to H and C", "eV": {"r²SCAN": 0.54, "HSE06": 0.54, "PBEsol": 0.51}, "initial-state_part_in_r²SCAN_eV": 1.25, "final-state_part_in_r²SCAN_eV": -0.71}], "in_r²SCAN": {"bader_charge_without_and_with_the_hole_e": [-1.23, -0.73], "species'_gain_of_bader_electrons_with_the_hole": 0.08, "correction_for_the_hole's_images_already_included_eV": 2.22}}, {"line": "C 1s", "atom": "C4", "which_is": "C in Hacac (which has no bond to the surface), bonded to 3 H and C", "atoms_like_it_with_itself": 2, "bond_lengths_ang": {"H": [1.09, 1.09, 1.1], "C": [1.49]}, "height_over_the_clean_face's_outermost_heavy_atom_ang": 1.3, "binding_energy_eV": {"r²SCAN": 290.86, "HSE06": 290.91, "PBEsol": 290.8}, "shifts": [{"from": "free Hacac's C bonded to 3 H and C (the one at 290.88 eV in r²SCAN, 1.50 Å from its heavy neighbour)", "eV": {"r²SCAN": -0.02, "HSE06": -0.03, "PBEsol": -0.08}, "initial-state_part_in_r²SCAN_eV": 0.7, "final-state_part_in_r²SCAN_eV": -0.72}], "in_r²SCAN": {"bader_charge_without_and_with_the_hole_e": [-0.06, -1.14], "species'_gain_of_bader_electrons_with_the_hole": 0.06, "range_of_the_like_atoms'_initial-state_shifts_from_this_one_eV": [0.0, 0.15], "correction_for_the_hole's_images_already_included_eV": 2.2}}, {"line": "C 1s", "atom": "C5", "which_is": "C in Hacac (which has no bond to the surface), bonded to H and 2 C", "atoms_like_it_with_itself": 1, "bond_lengths_ang": {"H": [1.08], "C": [1.37, 1.42]}, "height_over_the_clean_face's_outermost_heavy_atom_ang": 1.8, "binding_energy_eV": {"r²SCAN": 290.32, "HSE06": 290.34, "PBEsol": 290.38}, "shifts": [{"from": "free Hacac's C bonded to H and 2 C", "eV": {"r²SCAN": 0.18, "HSE06": 0.18, "PBEsol": 0.14}, "initial-state_part_in_r²SCAN_eV": 0.85, "final-state_part_in_r²SCAN_eV": -0.67}], "in_r²SCAN": {"bader_charge_without_and_with_the_hole_e": [0.13, -1.27], "species'_gain_of_bader_electrons_with_the_hole": 0.08, "correction_for_the_hole's_images_already_included_eV": 2.22}}], "agreement_of_the_functionals": {"shifts_whose_sign_they_agree_on": 5, "shifts_whose_sign_they_disagree_on": 0, "other_shifts_within_0.1_eV_of_zero_in_one_or_more": 2, "their_mean_span": "0.06 eV, or 14% of the shifts' mean size"}, "clean_face's_top_atoms'_binding_energies_in_r²SCAN_eV": ["O bonded to H and Si, 0.3 Å deep: 538.52", "O bonded to 2 Si, 1.3 Å deep: 538.13", "O bonded to 2 Si, 1.9 Å deep: 538.04", "O bonded to 2 Si, 2.9 Å deep: 537.98"], "structure": {"about": "In Å, with z along the outward normal. The atoms with lines are numbered, and the rest of the species and the slab's nearest atoms follow.", "cell_ang": [[12.857, 0.0, 0.0], [-2.052, 12.692, 0.0], [0.0, 0.0, 21.0]], "atoms": ["O1 0.00 0.00 0.00", "C2 -0.84 -0.94 0.12", "O3 -1.80 1.64 0.26", "C4 -0.39 -2.34 -0.12", "C5 -2.20 -0.66 0.40", "C -2.66 0.64 0.39", "C -4.08 1.03 0.44", "H 0.62 -2.49 0.26", "H -0.36 -2.50 -1.20", "H -1.08 -3.08 0.30", "H -2.91 -1.47 0.48", "H -4.38 1.48 -0.51", "H -4.73 0.18 0.63", "H -4.24 1.79 1.21", "H -0.88 1.19 0.16", "H 1.34 0.05 -1.03", "H -1.90 2.94 -0.99", "O -3.77 -2.87 -1.41", "O 2.00 0.24 -1.74", "O -1.88 3.48 -1.80", "O -5.92 2.15 -2.72", "O -2.24 -1.11 -2.74", "O -1.11 -4.39 -3.18", "O 0.25 -0.88 -3.49", "O 1.46 -4.24 -2.72", "H -3.67 -3.83 -1.42", "O -7.33 0.53 -1.28", "Si 0.21 -5.26 -2.81", "O -3.46 2.26 -3.61", "O -1.14 1.28 -3.17", "Si -3.52 -2.11 -2.83", "Si -1.22 -0.26 -3.67", "O -0.15 -5.97 -1.39", "H 1.95 2.63 -1.29", "Si 1.80 -0.49 -3.18", "Si -4.92 2.92 -3.72"]}, "run_times": ["the ground state of a slab in VASP, in PBEsol and then r²SCAN and then HSE06, with its answer to a field (127 atoms): 1,168 s on 16 vCPUs (AMD EPYC).", "a core hole of a slab in VASP, in PBEsol and then r²SCAN and then HSE06, 5 runs (127 atoms): 625 to 732 s each on 16 vCPUs (AMD EPYC, Intel Xeon)."]}